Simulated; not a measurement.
{"formula": "Au3In", "space_group": "I4/mmm", "property": "band gap", "method": {"name": "HSE06, without phonons or spin–orbit coupling", "program": "dft", "known_error": "In our tests HSE06 closed several narrow gaps, of up to 0.3 eV, and an optical one of 0.75 eV. A zero can also be false where the real crystal has a lower symmetry."}, "structure": {"cell": {"a": 4.148, "c": 8.543}, "sites": [["Au", "2a", 0, 0, 0], ["Au", "4d", 0, 0.5, 0.25], ["In", "2b", 0, 0, 0.5]], "relaxed_in": "r²SCAN", "starting_structure": "a calculated one from the Alexandria database"}, "values": {"band_gap_eV": 0.0, "band_gap_with_spin_orbit_eV": null}, "ground_state": {"method": "r²SCAN", "program": "dft", "energy_above_hull_meV_per_atom": 9, "band_gap_eV": 0.0, "band_gap_with_spin_orbit_eV": 0.0, "magnetic_order": "none"}, "notes_on_the_results": {"notes": ["HSE06 with spin–orbit coupling wasn't run, since so plain a metal would have no gap with it either.", "The remaining notes are on the crystal's structure and ground state.", "Another structure of this formula, a measured one (COD 1510500) in space group Pmmn, lies 8 meV per atom below the crystal."]}, "run_times": {"this_property": ["HSE06 single point with band energies (4 atoms, 245 k-points, bands at 7 k-points): 11 s on 16 vCPUs (AMD EPYC)."]}}